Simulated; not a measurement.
{"formula": "V7W", "space_group": "R-3m", "property": "orbital make-up of the electronic states", "method": {"name": "r²SCAN, with Löwdin's projections of the states", "program": "our DFT code", "known_error": "In our tests on 61 crystals, our DFT code and VASP agreed within 0.05 eV on a centre and 1 point on a share nine times in ten, but another choice of orbitals often changes a share by 10 to 60% of itself, and typically moves a centre by 0.1 eV, or by 0.3 for an early metal's d and 0.7 for a metal's p."}, "notes": ["Our DFT code projects the states on free atoms' orbitals, made orthogonal by Löwdin's method, and our own script averages over energy, so counts and shares are approximate.", "A shell's centre is the mean energy of the middle 80% of its filled states, over all its element's atoms, and its marks are the means around their 10% and 90% points. Its count includes its share of the bonds, so a formally empty shell has one too.", "Energies are from the Fermi level, and states are counted down to −17 eV. A shell may have gaps between its marks, so its centre is a mean and needn't be a level. Weight in a distant band can pull a mark far out, and the centre too.", "Densities of states are of both spins, and are converged to about 5%, except beside narrow peaks and in dips. Those at the Fermi level are averaged over about 0.1 eV, so beside a steep edge they take in its tail.", "The rest of the states lies in shells that aren't named, such as most elements' outer s, or in no orbital, as between the atoms. Most metals' empty p shells aren't projected on, so their neighbours' counts and shares take in part of that weight.", "These states are calculated without spin–orbit coupling, which would split W 5d."], "caution": "The crystal's structure or ground state is in some doubt; see the notes after the results.", "structure": {"cell": {"a": 8.506, "c": 10.488}, "sites": [["V", "6c", 0, 0, 0.1232], ["V", "18h", 0.166, 0.834, 0.2074], ["V", "18h", 0.1654, 0.8346, 0.9572], ["W", "6c", 0, 0, 0.3732]], "relaxed_in": "r²SCAN", "starting_structure": "a calculated one from the Alexandria database"}, "values": {"filled_shells": {"V 3d": {"electrons_per_atom": 4.0, "centre_eV": -1.41, "lower_mark_eV": -3.1, "upper_mark_eV": -0.3}, "W 5d": {"electrons_per_atom": 5.2, "centre_eV": -2.3, "lower_mark_eV": -3.7, "upper_mark_eV": -0.7}}, "states_at_the_fermi_level_per_eV_per_atom": 1.18, "mean_states_per_eV_per_atom_in_ranges_from_the_fermi_level": {"−1.5 to 0 eV": 1.66, "−0.3 to 0 eV": 1.43, "0 to 0.3 eV": 1.2, "0 to 1.5 eV": 0.72}, "shares_at_the_fermi_level_percent": {"V 3d": 80, "W 5d": 5, "the rest": 15}, "states_at_the_fermi_level_per_eV_per_atom_of_its_element": {"V 3d": 1.08, "W 5d": 0.49}}, "ground_state": {"method": "r²SCAN", "program": "our DFT code", "energy_above_hull_meV_per_atom": 9, "magnetic_order": "antiferromagnetic", "kind_of_order_is_decided_in_this_method": false}, "notes_on_the_results": {"notes": ["Within 1.5 eV of the Fermi level the density of states, per eV and atom and averaged over about 0.1 eV, is highest (1.89) at −0.50 eV. It stays above half of that from −1.83 to +0.38 eV, which reaches beyond those 1.5 eV. Within 1.5 eV of the Fermi level it is lowest (0.45) at +0.75 eV.", "The remaining notes are on the crystal's structure and ground state.", "The magnetic order is undecided, since the lowest states are too close to rank with confidence. DFT often gives a metal weak moments that the real one lacks, so this one's may not be real."]}, "run_times": {"this_property": ["Our DFT code, r²SCAN single point with density of states (32 atoms, 5×5×5 k-mesh, 10×10×10 k-mesh for the density of states, spin-polarised): 3.5 min on 16 vCPUs (AMD EPYC)."]}}